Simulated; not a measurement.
{"formula": "RuO2", "space_group": "Pa-3", "property": "orbital make-up of the electronic states", "method": {"name": "r²SCAN, with Löwdin's projections of the states", "program": "our DFT code", "known_error": "In our tests on 61 crystals, our DFT code and VASP agreed within 0.05 eV on a centre and 1 point on a share nine times in ten, but another choice of orbitals often changes a share by 10 to 60% of itself, and typically moves a centre by 0.1 eV, or by 0.3 for an early metal's d and 0.7 for a metal's p."}, "notes": ["Our DFT code projects the states on free atoms' orbitals, made orthogonal by Löwdin's method, and our own script averages over energy, so counts and shares are approximate.", "A shell's centre is the mean energy of the middle 80% of its filled states, over all its element's atoms, and its marks are the means around their 10% and 90% points. Its count includes its share of the bonds, so a formally empty shell has one too.", "What a shell has below the lowest energy that is counted, as in the 2s bands of N, O and F, is left out, so its count can be short.", "Energies are from the Fermi level, and states are counted down to −12 eV. A shell may have gaps between its marks, so its centre is a mean and needn't be a level. Weight in a distant band can pull a mark far out, and the centre too.", "Densities of states are of both spins, and are converged to about 5%, except beside narrow peaks and in dips. Those at the Fermi level are averaged over about 0.1 eV, so beside a steep edge they take in its tail.", "The rest of the states lies in shells that aren't named, such as most elements' outer s, or in no orbital, as between the atoms. Most metals' empty p shells aren't projected on, so their neighbours' counts and shares take in part of that weight.", "The remaining notes are on the crystal's structure and ground state.", "A real form can lie above another if it is made at high pressure or temperature. DFT can also misrank two forms, as r²SCAN puts rutile above anatase, and hcp Co above bcc.", "Without a U, r²SCAN can turn an insulating oxide or halide with moments into a metal.", "r²SCAN can give a metal moments that are too large, or that the real one lacks, and can choose the wrong order."], "caution": "The crystal's structure or ground state is in some doubt; see the notes after the results.", "structure": {"cell": {"a": 4.848}, "sites": [["Ru", "4a", 0, 0, 0], ["O", "8c", 0.3503, 0.3503, 0.3503]], "relaxed_in": "r²SCAN", "starting_structure": "a calculated one from the Materials Project"}, "values": {"filled_shells": {"Ru 4d": {"electrons_per_atom": 6.0, "centre_eV": -3.09, "lower_mark_eV": -7.4, "upper_mark_eV": -0.4}, "O 2p": {"electrons_per_atom": 4.8, "centre_eV": -4.9, "lower_mark_eV": -7.5, "upper_mark_eV": -2.0}}, "states_at_the_fermi_level_per_eV_per_atom": 0.41, "mean_states_per_eV_per_atom_in_ranges_from_the_fermi_level": {"−1.5 to 0 eV": 0.79, "−0.3 to 0 eV": 0.61, "0 to 0.3 eV": 0.23, "0 to 1.5 eV": 0.45}, "shares_at_the_fermi_level_percent": {"Ru 4d": 69, "O 2p": 29, "the rest": 2}, "states_at_the_fermi_level_per_eV_per_atom_of_its_element": {"Ru 4d": 0.84, "O 2p": 0.18}}, "ground_state": {"method": "r²SCAN", "program": "our DFT code", "energy_above_hull_meV_per_atom": 74, "magnetic_order": "antiferromagnetic"}, "notes_on_the_results": {"notes": ["Within 1.5 eV of the Fermi level the density of states, per eV and atom and averaged over about 0.1 eV, is highest (1.12) at −0.95 eV. It stays above half of that from −1.58 to −0.08 eV. Within 1.5 eV of the Fermi level it is lowest (0.021) at the upper end of that range.", "The remaining notes are on the crystal's structure and ground state.", "The crystal lies 74 meV per atom above another structure of this formula, a measured one (COD 9007541) in space group P4_2/mnm.", "The ground state leaves out spin–orbit coupling, which is strong on Ru, and can change or remove the moments, and with them the order and any gap."]}, "run_times": {"this_property": ["Our DFT code, r²SCAN single point with density of states (12 atoms, 8×8×8 k-mesh, 14×14×14 k-mesh for the density of states, spin-polarised): 80 s on 16 vCPUs (AMD EPYC)."]}}